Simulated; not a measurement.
{"material": "amorphous SiO₂/largely crystalline HfO₂ with an oxide layer of 75% Pa and 25% Ga", "family": "dipole layers between amorphous silica and largely crystalline hafnia", "design": {"dopant": "Pa", "codopant": "Ga", "share": 25}, "added_cations_1e14_per_cm2": {"Ga": 1.81, "Pa": 5.44}, "method": "Learned potentials made this structure. NEP89 quenched the two films, and PET-MAD relaxed them, and then, with every mass set to 25 u, melted the middle of the stack at 5000 K, held it at 3200 K for 4.5 ps, cooled it to 1400 K in 9 ps and then to 100 K, and relaxed it. r²SCAN at 500 eV (PAW, Γ point, dipole correction) then relaxed it for up to 12 steps, towards 0.12 eV/Å. Atoms tagged 0 stayed where the potentials put them, and those tagged 2 moved as one body. The undoped stacks' and crystalline oxides' values were calculated beforehand in the DFT code, with the same PAW files. A threshold shift is the vacuum step of a blank, which is the same stack with a layer of HfO₂, less this stack's.", "check_against_measurements": "This method missed its check: for six elements, differences between mean shifts were 0.32 V off, where 0.25 was allowed and predicting no change gives 0.44. That supports a large change's direction, and not its size. The other quantities are unchecked. No measured shift was compared for Ga. No measured shift was compared for Pa.", "limits": "There is no silicon channel, gate metal or fixed charge, and the layer was put at the interface by hand. The potentials have no explicit long-range electrostatics. PET-MAD's energies favour large dipoles more than r²SCAN's do, so it probably exaggerates differences between layers. The slab's free faces can set its gap. The melt's height is fixed by an assumed volume for each oxide, which the added thickness mostly repeats.", "note": "This is one small glass. Its step scatters from glass to glass by 0.6 to 1.2 V, depending on the layer, so only the mean of many is a prediction. A state's shares are as the DFT code divides it among the atoms, and another division would give other shares.", "zero_of_the_shifts": "The blank only adds HfO₂ to HfO₂, which should shift nothing, yet its vacuum step lies 0.26 ± 0.05 V from that of the stack with no layer, for an unknown cause. So the zero of these shifts is unsure by about that much, and those from the blank were mostly more negative than the measured ones. This layer's mean shift is negative from the blank and positive from the stack with no layer, so the calculation doesn't show which way it moves a threshold.", "threshold_shift_of_all_cells_V": {"mean": -0.136, "standard_error": 0.065, "cells": 128, "mean_from_the_stack_with_no_layer": 0.129}, "r2SCAN": {"vacuum_step_hafnia_less_silica_eV": -1.022, "slab_gap_eV": 2.776, "highest_filled_state_shares": {"O": 0.79, "Si": 0.01, "Hf": 0.01, "Pa": 0.2, "Ga": 0.0}, "lowest_empty_state_shares": {"O": 0.11, "Si": 0.0, "Hf": 0.01, "Pa": 0.88, "Ga": 0.0}, "threshold_shift_V": -0.123, "largest_force_left_eV_per_angstrom": 1.05, "dopants": {"Ga": {"effective_coordination_number": 3.74, "oxygen_bond_angstrom": 1.852, "share_of_its_oxygens_on_Si": 0.43, "share_of_its_oxygens_on_Hf": 0.43}, "Pa": {"effective_coordination_number": 5.71, "oxygen_bond_angstrom": 2.197, "share_of_its_oxygens_on_Si": 0.29, "share_of_its_oxygens_on_Hf": 0.58}}, "Si_O_Si_bridges": 42, "oxygens_on_one_Si": 12, "O_O_bonds": 0}, "structure_from_the_learned_potentials": {"cell_angstrom": [10.5, 10.5, 29.0], "elements": "O O O O O O O O O Si O O Si Si O Si Si Si O O O O O O O Si O O O O O Si O O O O O O O O O O Si Si Si O Si O O O Si O O O Si Si O O Si Si Si O Si O Si Si O O Si O Si Si O Hf O O Hf Hf Hf O O Hf Hf O O O O Hf O O O O Hf Hf Hf Hf Hf O O O O Hf Hf O O O Hf O Hf O O O Hf Hf O O Hf O O Hf O Hf O O O Hf Hf O O O O O O Hf O O O O O O O O O O O Pa O O Ga Pa O O Ga O O Pa O Pa O O O Pa Pa O O O O O O O", "tags": "01101110110101000101001000100111001000011100110111111101000100000100111121112212122111121122111111222112222212221121222222121221111122122212111111111111111111111111111111", "positions_angstrom": [[2.528, 2.356, 7.68], [2.551, 7.656, 10.819], [9.284, 0.932, 10.167], [9.384, 2.866, 5.407], [2.412, 0.516, 11.74], [8.109, 2.845, 17.774], [8.755, 6.878, 14.416], [5.701, 1.542, 8.065], [2.946, 9.985, 9.366], [2.083, 8.574, 9.591], [9.777, 0.232, 5.677], [0.803, 6.296, 13.917], [1.121, 2.605, 8.454], [8.093, 1.606, 11.108], [4.651, 5.591, 5.137], [5.046, 5.304, 8.292], [5.757, 1.38, 6.452], [9.684, 9.902, 9.696], [10.267, 6.33, 7.493], [6.85, 2.201, 10.291], [6.161, 8.542, 7.795], [0.676, 4.146, 8.297], [4.993, 7.267, 12.907], [8.3, 8.687, 6.125], [2.06, 7.514, 8.278], [2.782, 2.344, 6.061], [10.207, 2.934, 19.69], [6.246, 7.569, 5.352], [6.214, 5.723, 7.26], [8.686, 9.032, 10.655], [0.638, 9.271, 9.999], [9.73, 6.103, 13.421], [2.756, 3.814, 5.373], [6.211, 10.37, 5.978], [9.961, 1.901, 14.383], [10.495, 1.789, 7.612], [9.468, 9.701, 8.131], [2.093, 6.323, 5.968], [4.251, 1.66, 5.839], [6.003, 8.417, 10.645], [1.506, 1.883, 9.845], [7.779, 7.047, 9.332], [6.706, 8.83, 6.298], [8.045, 3.649, 5.994], [6.257, 7.536, 12.01], [4.184, 1.776, 10.193], [3.29, 5.213, 5.956], [9.586, 6.579, 11.832], [8.73, 2.691, 12.094], [5.038, 6.603, 9.242], [2.793, 0.9, 10.224], [5.383, 3.973, 9.158], [7.536, 0.421, 12.064], [9.505, 4.52, 13.579], [1.117, 7.121, 7.007], [4.732, 0.751, 15.627], [1.428, 1.684, 5.412], [7.371, 4.934, 5.165], [9.78, 4.975, 8.259], [8.96, 3.016, 13.682], [6.162, 5.963, 5.654], [6.855, 2.518, 6.017], [9.676, 9.382, 6.56], [8.59, 4.231, 7.433], [10.389, 1.69, 5.981], [6.271, 7.693, 9.192], [3.717, 4.89, 7.486], [0.492, 8.458, 6.315], [8.363, 9.55, 12.16], [9.247, 5.12, 9.79], [5.495, 2.378, 9.426], [8.463, 6.271, 10.645], [3.34, 9.194, 23.863], [3.453, 4.262, 18.622], [3.347, 8.167, 20.011], [5.118, 5.541, 18.23], [1.591, 2.793, 23.432], [1.592, 8.042, 23.43], [8.303, 1.53, 16.118], [6.843, 6.753, 23.799], [1.818, 0.502, 18.103], [3.34, 5.378, 22.332], [5.091, 8.041, 23.431], [1.827, 8.411, 18.018], [6.869, 0.391, 20.199], [8.682, 9.864, 15.701], [6.348, 8.226, 15.834], [10.345, 0.128, 22.332], [10.435, 5.668, 20.124], [7.736, 2.836, 14.73], [10.339, 3.943, 23.856], [5.09, 9.508, 22.043], [1.502, 1.689, 19.732], [5.043, 6.951, 19.698], [1.558, 7.119, 19.687], [3.33, 9.663, 18.552], [6.804, 4.259, 18.616], [6.799, 5.632, 20.202], [10.342, 6.754, 23.799], [3.342, 1.503, 23.805], [1.592, 4.257, 22.041], [5.145, 1.716, 19.794], [1.434, 5.969, 15.926], [8.594, 9.512, 22.039], [1.593, 1.531, 21.851], [8.594, 6.783, 21.845], [8.591, 2.791, 23.425], [10.342, 9.195, 23.857], [8.574, 1.603, 19.692], [6.838, 3.942, 23.852], [5.088, 1.529, 21.845], [6.842, 1.502, 23.796], [8.604, 7.026, 19.644], [10.344, 4.453, 18.411], [5.091, 6.78, 21.847], [1.702, 3.183, 18.168], [5.09, 2.792, 23.426], [8.591, 4.26, 22.038], [8.597, 1.532, 21.843], [10.341, 5.377, 22.33], [1.594, 6.779, 21.847], [6.842, 0.126, 22.33], [8.44, 0.284, 18.111], [3.341, 3.944, 23.858], [4.769, 8.149, 17.913], [6.84, 5.377, 22.33], [3.341, 0.126, 22.336], [3.217, 6.925, 15.342], [6.905, 2.912, 20.079], [2.325, 8.823, 13.413], [2.006, 2.143, 13.876], [3.286, 0.37, 20.223], [1.594, 9.506, 22.039], [8.593, 8.044, 23.427], [8.556, 5.45, 18.327], [3.341, 6.752, 23.802], [10.342, 1.502, 23.802], [5.089, 4.258, 22.036], [10.342, 0.479, 20.187], [6.842, 9.193, 23.856], [5.112, 3.089, 18.252], [4.74, 1.094, 14.044], [1.128, 10.406, 15.467], [7.303, 8.529, 12.918], [0.128, 4.412, 16.384], [1.157, 0.084, 13.406], [5.073, 0.251, 18.394], [6.314, 0.757, 16.184], [4.504, 8.052, 15.97], [3.927, 3.144, 13.761], [3.04, 4.908, 12.567], [0.21, 7.63, 16.257], [7.908, 8.366, 14.889], [7.113, 6.197, 11.597], [3.336, 5.599, 20.155], [6.776, 9.442, 17.915], [3.676, 1.923, 16.126], [10.482, 9.355, 17.248], [10.222, 1.519, 16.94], [6.767, 8.117, 19.71], [5.5, 4.058, 13.681], [2.825, 6.893, 12.848], [1.412, 2.362, 16.074], [10.314, 8.142, 19.579], [3.991, 9.844, 16.084], [2.575, 4.24, 15.546], [3.337, 2.866, 20.037], [9.72, 9.641, 12.993], [8.464, 8.142, 17.835], [1.659, 5.738, 18.084]]}, "structure_after_r2SCAN": {"cell_angstrom": [10.5, 10.5, 29.0], "elements": "O O O O O O O O O Si O O Si Si O Si Si Si O O O O O O O Si O O O O O Si O O O O O O O O O O Si Si Si O Si O O O Si O O O Si Si O O Si Si Si O Si O Si Si O O Si O Si Si O Hf O O Hf Hf Hf O O Hf Hf O O O O Hf O O O O Hf Hf Hf Hf Hf O O O O Hf Hf O O O Hf O Hf O O O Hf Hf O O Hf O O Hf O Hf O O O Hf Hf O O O O O O Hf O O O O O O O O O O O Pa O O Ga Pa O O Ga O O Pa O Pa O O O Pa Pa O O O O O O O", "tags": "01101110110101000101001000100111001000011100110111111101000100000100111121112212122111121122111111222112222212221121222222121221111122122212111111111111111111111111111111", "positions_angstrom": [[2.528, 2.356, 7.68], [2.622, 7.708, 10.799], [9.317, 0.942, 10.094], [9.384, 2.866, 5.407], [2.533, 0.555, 11.709], [7.869, 2.898, 17.632], [8.728, 6.884, 14.378], [5.701, 1.542, 8.065], [2.941, 10.015, 9.307], [2.106, 8.594, 9.567], [9.777, 0.232, 5.677], [0.806, 6.333, 13.881], [1.121, 2.605, 8.454], [8.139, 1.634, 11.018], [4.651, 5.591, 5.137], [5.046, 5.304, 8.292], [5.757, 1.38, 6.452], [9.7, 9.895, 9.688], [10.267, 6.33, 7.493], [6.835, 2.128, 10.249], [6.161, 8.542, 7.795], [0.676, 4.146, 8.297], [5.036, 7.471, 12.956], [8.3, 8.687, 6.125], [2.06, 7.514, 8.278], [2.782, 2.344, 6.061], [9.912, 3.006, 19.557], [6.246, 7.569, 5.352], [6.214, 5.723, 7.26], [8.7, 9.069, 10.674], [0.654, 9.262, 9.978], [9.731, 6.155, 13.378], [2.756, 3.814, 5.373], [6.211, 10.37, 5.978], [10.444, 2.017, 13.678], [10.495, 1.789, 7.612], [9.468, 9.701, 8.131], [2.093, 6.323, 5.968], [4.251, 1.66, 5.839], [6.004, 8.484, 10.628], [1.501, 1.886, 9.845], [7.774, 7.087, 9.327], [6.706, 8.83, 6.298], [8.045, 3.649, 5.994], [6.296, 7.668, 12.023], [4.17, 1.818, 10.121], [3.29, 5.213, 5.956], [9.584, 6.65, 11.799], [8.756, 2.88, 11.81], [5.044, 6.608, 9.242], [2.821, 0.926, 10.175], [5.415, 3.987, 9.158], [7.706, 0.521, 12.12], [9.503, 4.579, 13.473], [1.117, 7.121, 7.007], [4.65, 0.753, 15.633], [1.428, 1.684, 5.412], [7.371, 4.934, 5.165], [9.78, 4.975, 8.259], [9.186, 3.008, 13.38], [6.162, 5.963, 5.654], [6.855, 2.518, 6.017], [9.676, 9.382, 6.56], [8.59, 4.231, 7.433], [10.389, 1.69, 5.981], [6.263, 7.715, 9.198], [3.717, 4.89, 7.486], [0.492, 8.458, 6.315], [8.481, 9.613, 12.195], [9.23, 5.157, 9.781], [5.496, 2.388, 9.404], [8.452, 6.318, 10.635], [3.082, 9.257, 23.743], [3.216, 4.348, 18.34], [3.117, 8.247, 19.96], [4.88, 5.647, 18.1], [1.333, 2.856, 23.313], [1.334, 8.105, 23.31], [8.04, 1.537, 16.118], [6.585, 6.816, 23.679], [1.506, 0.541, 18.01], [3.082, 5.441, 22.212], [4.834, 8.104, 23.311], [1.618, 8.45, 17.944], [6.631, 0.415, 20.029], [8.631, 9.866, 15.632], [6.314, 8.204, 15.906], [10.087, 0.192, 22.212], [10.154, 5.723, 20.006], [8.036, 2.552, 14.437], [10.081, 4.007, 23.736], [4.832, 9.572, 21.923], [1.252, 1.767, 19.645], [4.787, 6.989, 19.605], [1.344, 7.162, 19.613], [3.074, 9.718, 18.519], [6.552, 4.352, 18.421], [6.568, 5.672, 20.059], [10.084, 6.817, 23.679], [3.085, 1.567, 23.685], [1.334, 4.321, 21.921], [4.875, 1.842, 19.662], [1.32, 6.071, 15.927], [8.336, 9.576, 21.919], [1.336, 1.594, 21.731], [8.337, 6.846, 21.725], [8.333, 2.854, 23.306], [10.084, 9.259, 23.737], [8.332, 1.686, 19.599], [6.581, 4.005, 23.732], [4.83, 1.592, 21.725], [6.585, 1.566, 23.676], [8.382, 7.033, 19.531], [10.126, 4.509, 18.245], [4.833, 6.844, 21.727], [1.392, 3.202, 18.12], [4.832, 2.855, 23.306], [8.333, 4.324, 21.918], [8.339, 1.596, 21.723], [10.083, 5.44, 22.211], [1.336, 6.843, 21.727], [6.584, 0.189, 22.21], [8.304, 0.319, 18.042], [3.084, 4.008, 23.738], [4.556, 8.262, 17.86], [6.583, 5.441, 22.21], [3.084, 0.19, 22.216], [3.136, 6.972, 15.298], [6.658, 2.979, 19.91], [2.288, 8.885, 13.386], [2.338, 2.436, 14.154], [2.982, 0.441, 20.129], [1.336, 9.569, 21.919], [8.335, 8.107, 23.307], [8.336, 5.51, 18.154], [3.083, 6.816, 23.682], [10.084, 1.566, 23.682], [4.831, 4.322, 21.916], [10.092, 0.544, 20.089], [6.584, 9.257, 23.736], [4.9, 3.177, 18.108], [4.894, 1.473, 14.219], [1.163, 10.604, 15.382], [7.37, 8.623, 12.928], [0.095, 4.461, 16.209], [1.287, 0.238, 13.338], [4.781, 0.312, 18.333], [6.185, 0.662, 16.293], [4.483, 8.039, 15.91], [4.176, 3.564, 14.535], [3.452, 5.101, 12.987], [0.037, 7.666, 16.251], [7.844, 8.331, 14.924], [7.1, 6.288, 11.608], [3.078, 5.673, 19.995], [6.548, 9.528, 17.993], [3.59, 1.811, 16.334], [10.22, 9.376, 17.287], [9.976, 1.595, 16.615], [6.54, 8.149, 19.652], [5.692, 4.294, 15.43], [2.874, 7.016, 12.86], [1.348, 2.265, 16.079], [10.1, 8.206, 19.448], [3.95, 9.805, 15.768], [2.767, 4.39, 16.216], [3.103, 2.925, 19.834], [9.884, 9.689, 12.937], [8.27, 8.24, 17.805], [1.359, 5.815, 18.037]]}, "run_times": ["melt and quench of 2 cells with the learned potential PET-MAD, 64 runs (170 atoms): 2,707 to 6,638 s each on 4 vCPUs (AMD EPYC, Intel Xeon).", "r²SCAN relaxation, 128 runs (170 atoms): 291 to 1,567 s each on 16 vCPUs (AMD EPYC, Intel Xeon).", "HSE06 single point, 4 runs (170 atoms): 476 to 1,054 s each on 16 vCPUs (AMD EPYC, Intel Xeon)."]}